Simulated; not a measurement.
{"formula": "Zr3O3N2", "space_group": "Cm", "property": "point defect", "of": {"defect": "O on N's site", "site": ["N", "2a", 0.5596, 0, 0.3595]}, "method": {"name": "HSE06 supercell at one k-point, with the atoms held where r²SCAN left them after a search in PBEsol, and corrected for its size", "program": "VASP 6.6.1, with our DFT code for the band gap and the permittivities, and pydefect 0.10.1 for the correction"}, "notes": ["Only the nearest neighbours are listed, so longer bonds may be left out.", "The remaining notes are on the crystal's structure and ground state.", "The gap in r²SCAN is typically 20 to 30% too narrow, by our tests."], "caution": "Some of these results are doubtful; see the notes after them.", "structure": {"cell": {"a": 10.599, "b": 4.053, "c": 10.655, "beta": 90.39}, "sites": [["Zr", "2a", 0, 0, 0], ["Zr", "2a", 0.0025, 0, 0.3707], ["Zr", "2a", 0.0473, 0, 0.6823], ["Zr", "2a", 0.665, 0, 0.1903], ["Zr", "2a", 0.7147, 0, 0.4939], ["Zr", "2a", 0.7173, 0, 0.8711], ["O", "2a", 0.5504, 0, 0.0058], ["O", "2a", 0.6104, 0, 0.6866], ["O", "2a", 0.8093, 0, 0.046], ["O", "2a", 0.8124, 0, 0.3187], ["O", "2a", 0.8975, 0, 0.8155], ["O", "2a", 0.9018, 0, 0.5503], ["N", "2a", 0.0934, 0, 0.1785], ["N", "2a", 0.1531, 0, 0.8607], ["N", "2a", 0.1578, 0, 0.516], ["N", "2a", 0.5596, 0, 0.3595]], "relaxed_in": "r²SCAN", "starting_structure": "a calculated one from the Materials Project"}, "values": {"host_band_gap_eV": 3.88, "stable_charges": [1, 0], "further_charges_may_be_stable": true, "transition_levels": [{"charges": "+1/0", "above_valence_band_eV": 3.84, "below_conduction_band_eV": 0.04, "kind": "shallow donor"}]}, "ground_state": {"method": "r²SCAN", "program": "our DFT code", "energy_above_hull_meV_per_atom": 3, "magnetic_order": "none"}, "notes_on_the_results": {"notes": ["Charges from +1 to −1 were calculated, in a supercell of 80 atoms whose images lie 10.6 Å apart. There, at one mean-value k-point, away from Γ, VASP relaxed twelve defect structures with PBEsol, and then, with r²SCAN, the best at each charge that the defect held. A relaxation stops, often at its first step in the second functional, once it is predicted to gain under 4 meV more in the first or 8 meV in the second, and that gain is counted. One that runs out of steps may have up to 50 meV left. The size correction (after Kumagai and Oba) uses a static permittivity of 13 to 25 by axis. Of three sites it is on the one that is lowest at a charge of +1, by 0.13 and 0.14 eV in PBEsol. Its other charges were started only there, and on another site its levels may differ. Of the four sites that N has, only three were calculated.", "VASP then ran HSE06 on two of the defect's structures and on the perfect cell, with the atoms held. Those are the states that were stable in r²SCAN or might become so, and the hybrid hasn't tested any other charge. The valence-band top is the perfect cell's highest level, moved by r²SCAN's step from its k-point to the true top, and the gap of 3.9 eV is HSE06's by our DFT code.", "As the Fermi level rises through the gap, the defect's charge goes from +1 to 0. (+1/0) is shallow: no deeper state of its electron was found, and a hydrogen-like model with a calculated band mass of 0.9 free-electron masses binds it by roughly 0.035 eV. No negative state was found to be stable in the gap (but no starting structure put a second electron into the first one's distortion).", "Counting from the valence-band top, the study from r²SCAN's energies, in the same gap, has (+1/0) at 3.74 eV. That study's energy at a charge of 0 isn't plain r²SCAN's, whose self-interaction tends to spread a carrier. The trapped electron's energy is taken from its orbital, as calculated in the same structure without that carrier. Not all of that study's levels are settled.", "At a charge of +1, it has 4 Zr at 2.16 to 2.23 Å, where N had 4 Zr at 2.12 to 2.17 Å.", "At a charge of −1 the extra electrons spread widely from each of the search's usual starting structures that settled in PBEsol, whose conduction band lies too low. So four distorted starting structures were relaxed again at a k-point where that band lies 0.09 eV higher. None gave a settled structure with those electrons localised in the gap. A DX centre isn't ruled out.", "A shallow level's depth isn't the hybrid's own, since the model takes its mass and permittivity from the study in r²SCAN. HSE06 often makes so wide a gap too narrow, by a few tenths of an eV or, in the widest, by over 2 eV, so levels may lie further from one edge or both than is given, and one just inside the true gap may be missed."], "on_the_method": {"known_error": "This sort of defect wasn't checked systematically, but donors' levels deeper than 0.1 eV were 0.3 eV from measured ones on average, and anion vacancies' 0.5 eV."}}, "run_times": {"this_property": ["Our DFT code, r²SCAN single point (16 atoms, 48 k-points): 8 s on 4 vCPUs (AMD EPYC).", "Our DFT code, HSE06 single point with band energies (16 atoms, 24 k-points, bands at 4 k-points): 72 s on 16 vCPUs (AMD EPYC).", "Our DFT code, r²SCAN single point with band energies (16 atoms, 98 k-points, bands at 4 k-points): 15 s on 4 vCPUs (AMD EPYC).", "Our DFT code, r²SCAN DFPT Γ-point phonons, permittivity and Born charges with their ground state (16 atoms, 48 k-points, further k-points of its own for the field's response): 48 s on 16 vCPUs (AMD EPYC).", "pydefect, finite-size charge corrections, 17 runs: 2 to 5 s each on 4 vCPUs, summing to 51 s.", "Its runs, timed or not, include those on the perfect crystal, and the semilocal search for the defect's structures."]}}